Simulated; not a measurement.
{"material": "amorphous SiO₂/largely crystalline HfO₂ with an oxide layer of 75% Ho and 25% Ge", "family": "dipole layers between amorphous silica and largely crystalline hafnia", "design": {"dopant": "Ho", "codopant": "Ge", "share": 25}, "added_cations_1e14_per_cm2": {"Ge": 1.81, "Ho": 5.44}, "method": "Learned potentials made this structure. NEP89 quenched the two films, and PET-MAD relaxed them, and then, with every mass set to 25 u, melted the middle of the stack at 5000 K, held it at 3200 K for 4.5 ps, cooled it to 1400 K in 9 ps and then to 100 K, and relaxed it. r²SCAN in our DFT code at 500 eV (PAW, Γ point, dipole correction) then relaxed it for up to 12 steps, towards 0.12 eV/Å. Atoms tagged 0 stayed where the potentials put them, and those tagged 2 moved as one body. The undoped stacks' and crystalline oxides' values were calculated beforehand in our DFT code, with the same PAW files. A threshold shift is the vacuum step of a blank, which is the same stack with a layer of HfO₂, less this stack's. The learned potential is poor for open 4f shells, so it melted Y in place of Ho, and only the DFT relaxation tells the two apart. There Ho is trivalent, with its 4f electrons held in the core, so their levels are left out of the gap.", "check_against_measurements": "This method missed its check: for six elements, differences between mean shifts were 0.32 V off, where 0.25 was allowed and predicting no change gives 0.44. That supports a large change's direction, and not its size. The other quantities are unchecked. No measured shift was compared for Ge. No measured shift was compared for Ho.", "limits": "There is no silicon channel, gate metal or fixed charge, and the layer was put at the interface by hand. The potentials have no explicit long-range electrostatics. PET-MAD's energies favour large dipoles more than r²SCAN's do, so it probably exaggerates differences between layers. The slab's free faces can set its gap. The melt's height is fixed by an assumed volume for each oxide, which the added thickness mostly repeats.", "note": "This is one small glass. Its step scatters from glass to glass by 0.6 to 1.2 V, depending on the layer, so only the mean of many is a prediction. A state's shares are as our DFT code divides it among the atoms, and another division would give other shares.", "caution": "Some of these results are doubtful; see the notes after them.", "zero_of_the_shifts": "The blank only adds HfO₂ to HfO₂, which should shift nothing, yet its vacuum step lies 0.26 ± 0.05 V from that of the stack with no layer, for an unknown cause. So the zero of these shifts is unsure by about that much, and those from the blank were mostly more negative than the measured ones.", "threshold_shift_of_all_cells_V": {"mean": -0.332, "standard_error": 0.077, "cells": 127, "mean_from_the_stack_with_no_layer": -0.067}, "r2SCAN": {"vacuum_step_hafnia_less_silica_eV": -1.172, "slab_gap_eV": 4.062, "highest_filled_state_shares": {"O": 0.95, "Si": 0.0, "Hf": 0.05, "Ho": 0.0, "Ge": 0.0}, "lowest_empty_state_shares": {"O": 0.59, "Si": 0.04, "Hf": 0.18, "Ho": 0.15, "Ge": 0.04}, "threshold_shift_V": 0.204, "largest_force_left_eV_per_angstrom": 0.112, "dopants": {"Ge": {"effective_coordination_number": 3.97, "oxygen_bond_angstrom": 1.757, "share_of_its_oxygens_on_Si": 0.38, "share_of_its_oxygens_on_Hf": 0.62}, "Ho": {"effective_coordination_number": 4.35, "oxygen_bond_angstrom": 2.202, "share_of_its_oxygens_on_Si": 0.38, "share_of_its_oxygens_on_Hf": 0.67}}, "Si_O_Si_bridges": 41, "oxygens_on_one_Si": 14, "O_O_bonds": 0}, "structure_from_the_learned_potentials": {"cell_angstrom": [10.5, 10.5, 30.0], "elements": "O O O Si O O Si O O Si Si Si O O Si Si O Si O Si O Si Si Si O O Si O Si O O O Si Si O O Si O O Si O O Si O O O O O O O O O O Si O Si Si O O Si O O O O O O O O Si O O O O Hf Hf O O O O O O O O Hf Hf O O Hf O O O Hf O O O O Hf Hf O O O O Hf O Hf O O O Hf O Hf Hf O O O O O Hf Hf Hf O O O Hf Hf O O Hf O Hf O O O Hf O Hf O O O O Hf O Hf O O Ho O O O O Ho O Ho Ge Ho Ho O O O Ge O Ho O O O", "tags": "011011110011110001000010000011011101011110111101000011001110011110001010212112212221211212111111112222111222212212111221122122111222221121122211111111111111111111111", "positions_angstrom": [[9.99, 1.163, 5.671], [7.502, 1.13, 11.318], [0.631, 5.306, 10.203], [6.334, 0.602, 7.461], [10.302, 8.268, 9.616], [5.55, 5.014, 11.695], [7.042, 7.138, 14.294], [0.594, 9.817, 11.504], [8.33, 4.993, 8.164], [7.31, 4.896, 9.428], [10.454, 1.734, 9.561], [4.476, 8.719, 10.198], [5.522, 9.682, 10.988], [2.591, 0.869, 12.08], [10.016, 8.405, 8.052], [2.273, 7.023, 7.281], [2.165, 5.665, 6.383], [6.62, 4.615, 12.799], [5.89, 4.426, 8.747], [10.462, 2.546, 6.46], [2.137, 4.033, 8.453], [7.879, 7.685, 6.238], [5.161, 2.538, 14.392], [8.198, 4.75, 6.547], [9.816, 9.944, 7.551], [5.176, 10.099, 6.909], [4.969, 8.501, 7.131], [7.59, 0.715, 6.443], [8.24, 2.599, 11.175], [7.779, 5.85, 10.594], [8.616, 7.689, 7.675], [4.164, 10.1, 13.706], [3.027, 0.784, 13.621], [9.931, 8.728, 11.126], [2.608, 6.528, 8.806], [7.56, 3.327, 9.967], [9.007, 10.452, 6.226], [3.56, 2.373, 13.925], [9.864, 2.647, 10.872], [7.924, 0.04, 10.12], [1.802, 0.513, 14.634], [3.49, 7.952, 6.687], [4.141, 5.874, 11.641], [9.989, 7.571, 12.191], [9.32, 0.614, 9.621], [6.02, 0.884, 18.195], [8.546, 9.016, 5.474], [8.422, 7.672, 14.925], [6.987, 0.029, 8.826], [0.841, 7.789, 7.33], [8.214, 6.169, 5.704], [1.482, 3.083, 6.1], [4.342, 7.348, 11.051], [0.364, 0.849, 15.38], [6.249, 7.796, 6.393], [5.566, 3.624, 7.348], [2.075, 5.198, 9.581], [3.597, 6.046, 13.153], [1.419, 1.137, 9.839], [2.477, 4.132, 6.868], [10.492, 2.224, 8.043], [7.556, 5.8, 13.444], [10.076, 9.935, 15.575], [3.013, 9.498, 10.205], [3.145, 4.936, 10.795], [5.664, 2.043, 7.661], [4.088, 3.887, 6.72], [4.992, 8.235, 8.72], [1.927, 0.007, 10.885], [6.736, 4.058, 6.3], [7.915, 3.56, 12.511], [9.41, 3.754, 6.117], [3.574, 0.411, 22.512], [3.396, 4.015, 20.397], [2.161, 5.668, 22.997], [3.076, 1.619, 18.209], [6.25, 4.135, 18.226], [8.782, 2.169, 24.476], [8.784, 9.165, 24.478], [2.251, 5.672, 20.881], [1.046, 0.418, 22.712], [6.297, 3.92, 22.712], [0.724, 9.169, 24.524], [4.972, 2.606, 17.928], [10.078, 0.418, 24.104], [2.826, 6.304, 15.662], [10.169, 8.701, 20.293], [2.162, 9.168, 22.997], [4.971, 5.229, 20.528], [8.783, 5.67, 24.479], [2.321, 9.049, 20.83], [9.815, 4.993, 18.554], [8.404, 0.381, 19.322], [10.032, 1.972, 14.602], [8.526, 3.917, 19.449], [2.017, 3.796, 16.268], [8.549, 7.372, 20.326], [6.176, 10.179, 12.829], [8.826, 7.412, 22.519], [3.532, 9.166, 24.47], [8.826, 0.414, 22.521], [0.724, 2.169, 24.525], [6.585, 0.494, 20.138], [5.009, 2.548, 20.038], [1.308, 7.29, 20.018], [6.298, 0.42, 22.711], [3.573, 3.915, 22.514], [1.045, 3.918, 22.709], [4.826, 7.418, 24.099], [0.993, 0.568, 19.589], [7.414, 9.169, 23.004], [2.16, 2.169, 22.996], [7.916, 10.159, 13.779], [5.972, 2.168, 24.525], [5.988, 6.644, 15.428], [5.791, 4.014, 14.055], [0.824, 6.506, 18.121], [4.825, 0.417, 24.097], [10.078, 3.918, 24.103], [9.868, 0.122, 20.498], [2.472, 2.23, 20.938], [1.047, 7.417, 22.711], [6.299, 7.42, 22.714], [6.725, 3.992, 20.255], [4.826, 3.918, 24.098], [5.972, 5.668, 24.526], [8.922, 4.755, 16.667], [2.522, 5.726, 17.511], [3.137, 7.103, 18.887], [7.412, 2.169, 23.003], [3.531, 2.166, 24.467], [3.533, 5.669, 24.468], [0.726, 5.667, 24.523], [10.078, 7.417, 24.103], [7.268, 9.502, 16.514], [5.638, 9.379, 17.625], [3.575, 7.414, 22.512], [10.166, 6.117, 20.363], [7.323, 2.143, 20.975], [8.823, 3.916, 22.521], [7.413, 5.669, 23.006], [5.972, 9.17, 24.525], [2.902, 0.44, 20.132], [0.985, 3.741, 18.668], [6.098, 8.167, 13.462], [9.721, 5.59, 11.678], [0.245, 4.794, 13.608], [5.963, 7.606, 18.51], [8.339, 9.24, 10.988], [4.231, 9.039, 16.418], [2.28, 4.618, 14.253], [5.175, 2.435, 15.967], [4.737, 7.432, 20.384], [8.45, 9.434, 15.249], [9.208, 3.878, 14.743], [4.118, 7.848, 14.686], [5.979, 1.534, 13.493], [8.569, 6.745, 18.457], [4.746, 9.863, 19.729], [1.697, 2.583, 17.563], [7.297, 9.104, 20.873], [6.976, 5.967, 17.307], [7.36, 5.858, 20.92], [3.605, 4.229, 18.348], [0.637, 1.39, 16.889]]}, "structure_after_r2SCAN": {"cell_angstrom": [10.5, 10.5, 30.0], "elements": "O O O Si O O Si O O Si Si Si O O Si Si O Si O Si O Si Si Si O O Si O Si O O O Si Si O O Si O O Si O O Si O O O O O O O O O O Si O Si Si O O Si O O O O O O O O Si O O O O Hf Hf O O O O O O O O Hf Hf O O Hf O O O Hf O O O O Hf Hf O O O O Hf O Hf O O O Hf O Hf Hf O O O O O Hf Hf Hf O O O Hf Hf O O Hf O Hf O O O Hf O Hf O O O O Hf O Hf O O Ho O O O O Ho O Ho Ge Ho Ho O O O Ge O Ho O O O", "tags": "011011110011110001000010000011011101011110111101000011001110011110001010212112212221211212111111112222111222212212111221122122111222221121122211111111111111111111111", "positions_angstrom": [[9.99, 1.163, 5.671], [7.519, 1.111, 11.305], [0.687, 5.306, 10.279], [6.334, 0.602, 7.461], [10.282, 8.23, 9.612], [5.584, 4.951, 11.751], [7.022, 6.947, 14.417], [0.575, 9.721, 11.514], [8.33, 4.993, 8.164], [7.31, 4.896, 9.428], [10.471, 1.703, 9.56], [4.467, 8.645, 10.216], [5.506, 9.6, 11.028], [2.616, 0.7, 12.117], [10.016, 8.405, 8.052], [2.273, 7.023, 7.281], [2.165, 5.665, 6.383], [6.595, 4.457, 12.87], [5.89, 4.426, 8.747], [10.462, 2.546, 6.46], [2.137, 4.033, 8.453], [7.879, 7.685, 6.238], [5.165, 2.304, 14.459], [8.198, 4.75, 6.547], [9.816, 9.944, 7.551], [5.176, 10.099, 6.909], [4.969, 8.501, 7.131], [7.59, 0.715, 6.443], [8.248, 2.569, 11.152], [7.817, 5.818, 10.608], [8.616, 7.689, 7.675], [4.14, 9.86, 13.774], [3.015, 0.556, 13.665], [9.888, 8.661, 11.124], [2.608, 6.528, 8.806], [7.566, 3.322, 9.964], [9.007, 10.452, 6.226], [3.569, 2.112, 14.027], [9.875, 2.636, 10.853], [7.93, 0.029, 10.118], [1.75, 0.27, 14.615], [3.49, 7.952, 6.687], [4.167, 5.797, 11.672], [9.884, 7.495, 12.186], [9.345, 0.575, 9.629], [6.195, 0.69, 18.302], [8.546, 9.016, 5.474], [8.414, 7.49, 15.016], [6.987, 0.029, 8.826], [0.841, 7.789, 7.33], [8.214, 6.169, 5.704], [1.482, 3.083, 6.1], [4.372, 7.266, 11.067], [0.398, 0.665, 15.472], [6.249, 7.796, 6.393], [5.566, 3.624, 7.348], [2.106, 5.19, 9.594], [3.588, 5.926, 13.18], [1.422, 1.075, 9.871], [2.477, 4.132, 6.868], [10.492, 2.224, 8.043], [7.53, 5.602, 13.585], [10.055, 9.785, 15.674], [2.991, 9.396, 10.207], [3.212, 4.884, 10.757], [5.664, 2.043, 7.661], [4.088, 3.887, 6.72], [4.992, 8.235, 8.72], [1.912, -0.091, 10.898], [6.736, 4.058, 6.3], [7.916, 3.462, 12.532], [9.41, 3.754, 6.117], [3.774, 0.173, 22.631], [3.635, 3.8, 20.519], [2.361, 5.43, 23.116], [3.251, 1.42, 18.3], [6.42, 3.948, 18.312], [8.982, 1.931, 24.595], [8.984, 8.927, 24.597], [2.451, 5.455, 20.988], [1.246, 0.18, 22.83], [6.497, 3.681, 22.831], [0.924, 8.931, 24.642], [5.153, 2.415, 18.012], [10.278, 0.179, 24.223], [2.845, 6.078, 15.739], [10.354, 8.458, 20.424], [2.362, 8.93, 23.116], [5.178, 5.047, 20.628], [8.983, 5.431, 24.598], [2.549, 8.774, 20.924], [9.913, 4.818, 18.58], [8.622, 0.149, 19.428], [10.07, 1.856, 14.792], [8.716, 3.659, 19.509], [2.269, 3.522, 16.255], [8.71, 7.145, 20.453], [6.15, 9.949, 12.894], [9.025, 7.174, 22.638], [3.732, 8.927, 24.589], [9.026, 0.175, 22.64], [0.924, 1.931, 24.644], [6.803, 0.262, 20.221], [5.199, 2.376, 20.126], [1.458, 7.04, 20.099], [6.498, 0.182, 22.83], [3.772, 3.677, 22.633], [1.244, 3.68, 22.828], [5.025, 7.18, 24.218], [1.181, 0.302, 19.712], [7.614, 8.931, 23.123], [2.36, 1.931, 23.115], [7.927, 9.933, 13.791], [6.172, 1.93, 24.644], [5.982, 6.455, 15.562], [5.708, 3.795, 14.047], [0.93, 6.316, 18.19], [5.025, 0.179, 24.216], [10.278, 3.679, 24.222], [10.06, -0.127, 20.632], [2.663, 2.006, 21.042], [1.247, 7.179, 22.83], [6.499, 7.181, 22.832], [6.937, 3.773, 20.344], [5.025, 3.679, 24.217], [6.172, 5.429, 24.645], [8.976, 4.623, 16.704], [2.576, 5.419, 17.59], [3.252, 6.819, 18.94], [7.612, 1.931, 23.122], [3.73, 1.928, 24.586], [3.732, 5.431, 24.587], [0.925, 5.429, 24.642], [10.278, 7.179, 24.222], [7.262, 9.324, 16.547], [5.691, 9.186, 17.739], [3.774, 7.175, 22.631], [10.322, 5.879, 20.425], [7.491, 1.905, 21.084], [9.023, 3.678, 22.64], [7.613, 5.43, 23.124], [6.172, 8.932, 24.644], [3.077, 0.215, 20.24], [1.147, 3.64, 18.532], [6.069, 7.958, 13.573], [9.734, 5.498, 11.718], [0.272, 4.667, 13.668], [6.058, 7.419, 18.614], [8.313, 9.206, 10.967], [4.264, 8.844, 16.551], [2.321, 4.474, 14.295], [5.273, 2.233, 16.036], [4.763, 7.215, 20.453], [8.452, 9.262, 15.292], [9.24, 3.753, 14.786], [4.109, 7.657, 14.831], [5.989, 1.298, 13.563], [8.657, 6.536, 18.57], [4.91, 9.655, 19.816], [1.895, 2.354, 17.57], [7.508, 8.886, 20.99], [7.052, 5.81, 17.411], [7.588, 5.597, 21.047], [3.764, 4.005, 18.455], [0.848, 1.119, 16.965]]}, "notes_on_the_results": {"known_limit": "Where our DFT code holds a lanthanide's 4f shell in the core, it uses pslibrary's PAW files with an added f projector. That projector was set by agreement with VASP, so a repeat in VASP isn't wholly independent. "}, "run_times": ["melt and quench of 2 cells with the learned potential PET-MAD, 64 runs (165 atoms): 2,125 to 6,753 s each on 4 vCPUs (AMD EPYC, Intel Xeon).", "r²SCAN relaxation in our DFT code, 128 runs (165 atoms): 125 to 867 s each on 16 vCPUs (AMD EPYC, Intel Xeon).", "HSE06 single point in our DFT code, 4 runs (165 atoms): 452 to 1,089 s each on 16 vCPUs (AMD EPYC, Intel Xeon)."]}